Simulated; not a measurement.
{"material": "amorphous SiO₂/largely crystalline HfO₂ with an oxide layer of 75% Na and 25% In", "family": "dipole layers between amorphous silica and largely crystalline hafnia", "design": {"dopant": "In", "codopant": "Na", "share": 75}, "added_cations_1e14_per_cm2": {"In": 1.81, "Na": 5.44}, "method": "Learned potentials made this structure. NEP89 quenched the two films, and PET-MAD relaxed them, and then, with every mass set to 25 u, melted the middle of the stack at 5000 K, held it at 3200 K for 4.5 ps, cooled it to 1400 K in 9 ps and then to 100 K, and relaxed it. r²SCAN at 500 eV (PAW, Γ point, dipole correction) then relaxed it for up to 12 steps, towards 0.12 eV/Å. Atoms tagged 0 stayed where the potentials put them, and those tagged 2 moved as one body. The undoped stacks' and crystalline oxides' values were calculated beforehand in the DFT code, with the same PAW files. A threshold shift is the vacuum step of a blank, which is the same stack with a layer of HfO₂, less this stack's.", "check_against_measurements": "This method missed its check: for six elements, differences between mean shifts were 0.32 V off, where 0.25 was allowed and predicting no change gives 0.44. That supports a large change's direction, and not its size. The other quantities are unchecked. No measured shift was compared for In. No measured shift was compared for Na.", "limits": "There is no silicon channel, gate metal or fixed charge, and the layer was put at the interface by hand. The potentials have no explicit long-range electrostatics. PET-MAD's energies favour large dipoles more than r²SCAN's do, so it probably exaggerates differences between layers. The slab's free faces can set its gap. The melt's height is fixed by an assumed volume for each oxide, which the added thickness mostly repeats.", "note": "This is one small glass. Its step scatters from glass to glass by 0.6 to 1.2 V, depending on the layer, so only the mean of many is a prediction. A state's shares are as the DFT code divides it among the atoms, and another division would give other shares.", "zero_of_the_shifts": "The blank only adds HfO₂ to HfO₂, which should shift nothing, yet its vacuum step lies 0.26 ± 0.05 V from that of the stack with no layer, for an unknown cause. So the zero of these shifts is unsure by about that much, and those from the blank were mostly more negative than the measured ones.", "threshold_shift_of_all_cells_V": {"mean": -1.382, "standard_error": 0.087, "cells": 126, "mean_from_the_stack_with_no_layer": -1.115}, "r2SCAN": {"vacuum_step_hafnia_less_silica_eV": -0.998, "slab_gap_eV": 2.717, "highest_filled_state_shares": {"O": 0.93, "Si": 0.05, "Hf": 0.0, "Na": 0.02, "In": 0.0}, "lowest_empty_state_shares": {"O": 0.53, "Si": 0.03, "Hf": 0.08, "Na": 0.03, "In": 0.33}, "threshold_shift_V": -0.843, "largest_force_left_eV_per_angstrom": 0.031, "dopants": {"In": {"effective_coordination_number": 4.25, "oxygen_bond_angstrom": 2.092, "share_of_its_oxygens_on_Si": 0.33, "share_of_its_oxygens_on_Hf": 0.67}, "Na": {"effective_coordination_number": 3.88, "oxygen_bond_angstrom": 2.409, "share_of_its_oxygens_on_Si": 0.76, "share_of_its_oxygens_on_Hf": 0.38}}, "Si_O_Si_bridges": 43, "oxygens_on_one_Si": 10, "O_O_bonds": 0}, "structure_from_the_learned_potentials": {"cell_angstrom": [10.5, 10.5, 29.0], "elements": "O Si O Si O O Si Si O Si O Si O O O O Si O O O O Si Si O O O Si O O O O O Si O O O O Si O O O O Si O O Si Si Si O O O Si O O Si O O O O O O Si Si O O O O O Si Si Si Si O Hf O O Hf O O O Hf Hf O O O Hf O Hf O Hf O O Hf O O O O Hf O O O O O Hf Hf O O Hf Hf O O Hf Hf O Hf O O Hf O O O O O O O O Hf O Hf O Hf O O O O O O Hf O O O Hf Hf Hf O Na Na In Na In O Na Na Na O O O O", "tags": "00111000011111000101011110011001010101110110101111110011011000000000001111222222211212111121222212111111212122222222212111122221112212121111211111111111111111", "positions_angstrom": [[10.264, 2.8, 5.711], [2.263, 7.018, 7.256], [2.418, 5.813, 13.614], [7.286, 1.737, 10.622], [4.484, 8.746, 10.292], [3.798, 2.827, 8.5], [10.419, 5.594, 7.751], [8.931, 3.667, 6.22], [3.517, 6.931, 6.252], [6.354, 7.311, 13.944], [6.021, 2.6, 10.06], [4.331, 2.446, 9.999], [8.605, 3.361, 14.268], [6.408, 8.918, 14.003], [2.628, 7.058, 8.836], [5.298, 7.05, 8.076], [6.586, 6.3, 8.668], [9.912, 0.93, 14.099], [7.691, 7.498, 8.734], [8.952, 6.661, 10.867], [1.378, 5.684, 7.072], [0.355, 1.224, 12.807], [5.299, 9.888, 14.695], [8.753, 2.211, 9.934], [0.441, 0.211, 11.491], [4.754, 1.205, 6.559], [3.985, 2.627, 6.896], [6.696, 0.178, 10.757], [1.717, 9.913, 15.187], [5.816, 10.239, 8.53], [1.142, 0.468, 6.341], [3.516, 3.189, 11.091], [9.658, 3.0, 8.781], [1.89, 1.35, 13.348], [2.437, 2.69, 6.348], [4.162, 0.815, 10.29], [10.167, 6.987, 8.527], [7.64, 5.875, 11.409], [4.769, 4.567, 13.134], [6.11, 0.782, 14.845], [7.506, 3.908, 5.434], [1.816, 8.547, 10.846], [5.274, 10.171, 10.05], [3.308, 9.922, 7.651], [10.282, 2.701, 12.27], [5.055, 7.336, 6.489], [0.658, 9.605, 10.295], [9.089, 7.588, 9.557], [6.57, 5.708, 10.186], [7.612, 2.066, 12.19], [9.658, 8.978, 10.125], [3.894, 5.883, 12.958], [1.452, 8.335, 6.747], [1.031, 9.946, 8.748], [3.177, 7.716, 10.306], [3.958, 10.187, 13.758], [5.306, 8.948, 6.265], [3.564, 6.567, 11.395], [7.211, 6.626, 15.159], [5.923, 6.235, 5.623], [10.247, 4.506, 8.933], [1.723, 9.815, 7.326], [6.281, 4.722, 6.195], [6.855, 5.044, 7.684], [4.933, 3.802, 6.267], [8.547, 2.899, 7.603], [9.44, 5.187, 6.53], [0.447, 2.175, 8.196], [0.943, 2.064, 6.626], [4.836, 10.209, 7.224], [2.714, 0.493, 14.514], [8.726, 3.15, 12.694], [0.614, 5.258, 19.757], [0.675, 9.241, 16.835], [0.616, 6.406, 23.503], [0.61, 8.847, 23.565], [9.365, 2.459, 23.142], [2.361, 6.455, 21.544], [4.111, 6.404, 23.502], [2.362, 1.207, 21.56], [2.361, 7.701, 23.133], [4.149, 4.394, 18.06], [9.15, 5.367, 17.746], [9.362, 9.18, 21.751], [4.311, 7.98, 19.136], [5.864, 2.459, 23.142], [7.952, 2.417, 19.258], [6.09, 1.264, 19.485], [9.648, 8.111, 17.748], [2.299, 6.858, 19.336], [5.859, 6.459, 21.544], [0.14, 7.86, 15.391], [0.614, 5.042, 22.026], [2.362, 3.925, 21.745], [7.613, 8.847, 23.566], [0.613, 3.604, 23.561], [4.669, 9.173, 16.05], [9.362, 7.703, 23.135], [7.627, 0.001, 19.902], [4.068, 0.303, 19.836], [7.604, 7.767, 19.435], [4.631, 3.909, 16.202], [2.67, 3.016, 18.502], [9.412, 6.858, 19.397], [4.112, 10.294, 22.042], [0.583, 0.011, 19.939], [9.365, 6.455, 21.548], [0.846, 4.019, 18.141], [7.614, 10.295, 22.045], [5.864, 3.93, 21.747], [7.614, 1.162, 23.519], [2.363, 2.457, 23.143], [0.612, 10.294, 22.043], [9.366, 3.925, 21.743], [7.616, 5.041, 22.024], [0.616, 1.16, 23.519], [4.111, 8.846, 23.563], [9.376, 0.926, 19.284], [4.114, 1.16, 23.518], [5.56, 3.085, 18.76], [4.068, 5.446, 19.874], [2.354, 5.473, 17.717], [0.118, 3.231, 16.437], [5.864, 9.184, 21.755], [7.616, 3.604, 23.557], [5.863, 1.211, 21.56], [5.862, 7.702, 23.133], [5.969, 5.559, 17.908], [9.246, 2.037, 15.737], [9.732, 0.513, 17.259], [4.112, 5.041, 22.026], [2.362, 9.18, 21.752], [7.599, 5.227, 19.948], [9.363, 1.206, 21.562], [7.517, 2.829, 16.594], [7.611, 6.407, 23.497], [3.374, 1.597, 15.465], [2.132, 1.269, 19.45], [0.656, 7.77, 19.801], [5.502, 0.482, 17.756], [4.112, 3.602, 23.559], [7.454, 4.101, 18.25], [3.942, 9.555, 17.889], [5.961, 6.779, 19.522], [4.748, 6.999, 13.905], [1.719, 4.288, 11.532], [6.467, 4.453, 14.763], [8.99, 6.923, 16.144], [1.235, 7.902, 13.387], [5.342, 1.98, 16.28], [8.289, 4.51, 11.938], [4.91, 2.349, 12.766], [2.959, 6.996, 15.658], [2.874, 3.717, 14.67], [6.992, 6.76, 12.567], [2.256, 0.164, 17.813], [0.324, 2.434, 19.247], [2.253, 8.166, 17.601]]}, "structure_after_r2SCAN": {"cell_angstrom": [10.5, 10.5, 29.0], "elements": "O Si O Si O O Si Si O Si O Si O O O O Si O O O O Si Si O O O Si O O O O O Si O O O O Si O O O O Si O O Si Si Si O O O Si O O Si O O O O O O Si Si O O O O O Si Si Si Si O Hf O O Hf O O O Hf Hf O O O Hf O Hf O Hf O O Hf O O O O Hf O O O O O Hf Hf O O Hf Hf O O Hf Hf O Hf O O Hf O O O O O O O O Hf O Hf O Hf O O O O O O Hf O O O Hf Hf Hf O Na Na In Na In O Na Na Na O O O O", "tags": "00111000011111000101011110011001010101110110101111110011011000000000001111222222211212111121222212111111212122222222212111122221112212121111211111111111111111", "positions_angstrom": [[10.264, 2.8, 5.711], [2.263, 7.018, 7.256], [2.407, 5.866, 13.529], [7.28, 1.731, 10.612], [4.462, 8.772, 10.28], [3.798, 2.827, 8.5], [10.419, 5.594, 7.751], [8.931, 3.667, 6.22], [3.517, 6.931, 6.252], [6.303, 7.447, 13.848], [6.016, 2.602, 10.063], [4.327, 2.461, 9.998], [8.651, 3.546, 14.118], [6.374, 9.053, 13.819], [2.628, 7.058, 8.836], [5.298, 7.05, 8.076], [6.586, 6.3, 8.668], [9.901, 1.074, 13.994], [7.691, 7.498, 8.734], [8.94, 6.692, 10.856], [1.378, 5.684, 7.072], [0.346, 1.326, 12.698], [5.292, 10.062, 14.498], [8.742, 2.185, 9.902], [0.423, 0.251, 11.441], [4.754, 1.205, 6.559], [3.985, 2.627, 6.896], [6.677, 0.182, 10.762], [1.727, 10.031, 14.971], [5.816, 10.239, 8.53], [1.142, 0.468, 6.341], [3.52, 3.221, 11.08], [9.658, 3.0, 8.781], [1.88, 1.507, 13.197], [2.437, 2.69, 6.348], [4.145, 0.832, 10.26], [10.167, 6.987, 8.527], [7.61, 5.917, 11.37], [4.809, 4.67, 13.032], [6.107, 0.954, 14.632], [7.506, 3.908, 5.434], [1.794, 8.56, 10.833], [5.26, 10.192, 10.048], [3.308, 9.922, 7.651], [10.282, 2.783, 12.114], [5.055, 7.336, 6.489], [0.641, 9.624, 10.281], [9.088, 7.605, 9.544], [6.517, 5.746, 10.181], [7.635, 2.074, 12.165], [9.644, 9.002, 10.101], [3.889, 5.95, 12.888], [1.452, 8.335, 6.747], [1.031, 9.946, 8.748], [3.163, 7.747, 10.278], [3.969, 10.351, 13.535], [5.306, 8.948, 6.265], [3.545, 6.584, 11.332], [7.133, 6.812, 15.099], [5.923, 6.235, 5.623], [10.247, 4.506, 8.933], [1.723, 9.815, 7.326], [6.281, 4.722, 6.195], [6.855, 5.044, 7.684], [4.933, 3.802, 6.267], [8.547, 2.899, 7.603], [9.44, 5.187, 6.53], [0.447, 2.175, 8.196], [0.943, 2.064, 6.626], [4.836, 10.209, 7.224], [2.722, 0.62, 14.315], [8.734, 3.21, 12.57], [0.539, 5.505, 19.541], [0.625, 9.464, 16.619], [0.536, 6.668, 23.268], [0.531, 9.11, 23.33], [9.285, 2.722, 22.907], [2.281, 6.718, 21.309], [4.031, 6.667, 23.266], [2.282, 1.47, 21.325], [2.282, 7.964, 22.898], [4.081, 4.623, 17.829], [9.125, 5.561, 17.535], [9.282, 9.442, 21.516], [4.252, 8.227, 18.917], [5.784, 2.722, 22.907], [7.876, 2.659, 19.027], [6.025, 1.516, 19.262], [9.603, 8.333, 17.522], [2.244, 7.103, 19.113], [5.779, 6.722, 21.309], [0.105, 8.04, 15.181], [0.535, 5.305, 21.791], [2.282, 4.188, 21.51], [7.533, 9.11, 23.332], [0.533, 3.867, 23.326], [4.639, 9.377, 15.852], [9.282, 7.966, 22.9], [7.555, 0.251, 19.679], [3.982, 0.542, 19.596], [7.543, 8.002, 19.196], [4.576, 4.085, 16.0], [2.598, 3.261, 18.296], [9.359, 7.097, 19.178], [4.033, 10.557, 21.808], [0.506, 0.26, 19.714], [9.285, 6.718, 21.313], [0.78, 4.277, 17.925], [7.534, 10.558, 21.81], [5.784, 4.193, 21.512], [7.534, 1.425, 23.284], [2.283, 2.72, 22.908], [0.533, 10.557, 21.808], [9.286, 4.188, 21.508], [7.536, 5.304, 21.789], [0.536, 1.423, 23.284], [4.031, 9.108, 23.328], [9.305, 1.177, 19.079], [4.034, 1.422, 23.283], [5.494, 3.333, 18.555], [3.995, 5.69, 19.644], [2.292, 5.714, 17.484], [0.107, 3.425, 16.229], [5.784, 9.446, 21.52], [7.536, 3.867, 23.322], [5.783, 1.474, 21.325], [5.782, 7.964, 22.898], [5.892, 5.794, 17.676], [9.225, 2.226, 15.586], [9.68, 0.72, 17.063], [4.032, 5.304, 21.791], [2.282, 9.443, 21.517], [7.527, 5.47, 19.712], [9.284, 1.469, 21.327], [7.472, 3.044, 16.388], [7.531, 6.67, 23.262], [3.379, 1.713, 15.282], [2.052, 1.514, 19.211], [0.598, 8.009, 19.578], [5.451, 0.708, 17.548], [4.032, 3.865, 23.324], [7.376, 4.344, 18.026], [3.876, 9.8, 17.675], [5.899, 7.023, 19.282], [4.703, 7.12, 13.799], [1.746, 4.392, 11.425], [6.483, 4.623, 14.6], [8.969, 7.111, 15.948], [1.171, 7.904, 13.203], [5.329, 2.175, 16.056], [8.236, 4.512, 11.775], [4.919, 2.436, 12.742], [2.913, 7.208, 15.482], [2.728, 3.812, 14.569], [6.991, 6.802, 12.536], [2.173, 0.398, 17.584], [0.25, 2.678, 19.004], [2.197, 8.401, 17.392]]}, "run_times": ["melt and quench of 2 cells with the learned potential PET-MAD, 64 runs (158 atoms): 2,750 to 7,012 s each on 4 vCPUs (AMD EPYC, Intel Xeon).", "r²SCAN relaxation, 126 runs (158 atoms): 117 to 786 s each on 16 vCPUs (AMD EPYC, Intel Xeon).", "HSE06 single point, 4 runs (158 atoms): 365 to 646 s each on 16 vCPUs (AMD EPYC)."]}